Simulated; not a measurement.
{"formula": "Rb3Au3Cl8", "space_group": "C2/c", "property": "refractive index and optical absorption", "method": {"name": "r²SCAN+rVV10 by independent particles, moved to HSE06's gap, without excitons, local fields, phonons or spin–orbit coupling", "program": "dft", "known_error": "In our tests on 54 crystals with direct gaps over 1.2 eV, it missed the refractive index measured below the gap by 3% on average, while Abbe numbers were about a quarter too high, and absorption near the edge was often only half the measured."}, "notes": ["If p, d or f levels of Au form a band edge, spin–orbit coupling mixes them, which can shrink the spread between polarisations.", "The onsets share the error of HSE06's gap. In our one test on a compound with trivalent Cu, Ag or Au, the mixed-valent AgO, HSE06's gap was a few tenths of an eV narrower than the measured one, though it often overstates other metals' gaps between d levels.", "Coordinates of k are in the reciprocal axes of the conventional cell."], "caution": "Some of these results are doubtful; see the notes after them.", "values": {"refractive_index_at_long_wavelengths": 2.7, "electronic_permittivity": 7.3, "refractive_index_at_589_nm": 1.28, "refractive_index_at_589_nm_by_polarisation": {"at 37° from a": 0.03, "along b": 2.01, "at 27° from c": 2.05}, "birefringence_at_long_wavelengths": 1.385, "birefringence_at_589_nm": 2.015, "abbe_number": null, "onset_of_direct_absorption_at_1_per_μm_eV": 0.99, "onset_above_band_gap_eV": 0.0, "onset_of_direct_absorption_at_10_per_μm_eV": 1.12, "direct_absorption_at_589_nm_per_μm": 1.3, "efficiency_of_an_ideal_solar_cell_0.5_μm_thick_by_direct_absorption_percent": 30.7}, "structure": {"cell": {"a": 11.713, "b": 7.483, "c": 17.843, "beta": 99.93}, "sites": [["Rb", "4e", 0, 0.0147, 0.25], ["Rb", "8f", 0.1824, 0.5119, 0.5742], ["Au", "4a", 0, 0, 0], ["Au", "8f", 0.1099, 0.4966, 0.8049], ["Cl", "8f", 0.0365, 0.2909, 0.8801], ["Cl", "8f", 0.0661, 0.2226, 0.426], ["Cl", "8f", 0.1842, 0.0181, 0.0756], ["Cl", "8f", 0.2079, 0.3006, 0.2426]], "relaxed_in": "r²SCAN+rVV10", "starting_structure": "a measured one from the Crystallography Open Database"}, "ground_state": {"method": "r²SCAN+rVV10", "program": "dft", "energy_above_hull_meV_per_atom": 0, "magnetic_order": "none"}, "notes_on_the_results": {"notes": ["Every transition is moved up by 0.40 eV, which makes the least direct gap 0.99 eV, as in HSE06. That is also its band gap.", "The transition across r²SCAN+rVV10's least direct gap, at the zone-boundary point k = (1, 0, 0), is allowed: its Kane energy 2|p|²/m is 1.45 eV, as a mean over polarisations.", "Some polarisation reaches 1 per μm at 0.99 eV, and at 1.15 eV all of them do, a spread of 0.16 eV. The first polarisation lies at 39° from c and the last at 38° from c, 77° apart.", "Up to 8 eV, the mean ε₂, smoothed by 0.1 eV, has peaks of 12 at 1.3 eV, 3.1 at 2.8 eV, 1.5 at 3.9 eV and 3.2 at 5.6 eV.", "Light of 589 nm lies above the direct gap, so the index there is the real part of a complex one, which we haven't tested and which can change fast with the wavelength. The mean index rises by 1.4798 from 656 to 486 nm, for an Abbe number of 0.2, which doesn't count, since the crystal absorbs at or near those wavelengths.", "Sunlight (AM1.5G) offers 49.0 mA/cm² above the band gap of 0.99 eV, of which a film 500 nm thick on a mirror, with no reflection at its front, absorbs 47.9. With only the radiative loss of a perfect absorber with that gap, a film's efficiency would be 30.7%.", "In hindsight, the test on AgO probably shows no error of HSE06's.", "The remaining notes are on the crystal's structure and ground state.", "Its volume ends 6% smaller than in the measured structure from which it began, which is beyond the usual error.", "In our tests on compounds of Rh, Ir, Pd, Pt or Au with oxygen or a halogen, so narrow a gap in r²SCAN+rVV10 was typically 45 to 65% narrower than HSE06's, which may itself be too wide."]}, "run_times": {"this_property": ["HSE06 single point with band energies (28 atoms, 16 k-points, bands at 4 k-points): 39 s on 32 vCPUs (AMD EPYC).", "r²SCAN+rVV10 single point with independent-particle optics (28 atoms, 42 k-points, 277 bands, k·p interpolation between the k-points): 63 s on 16 vCPUs (AMD EPYC).", "r²SCAN+rVV10 single point with independent-particle optics (28 atoms, 42 k-points, 1 k-point for the optics, 43 empty bands): 42 s on 16 vCPUs (AMD EPYC).", "Together these used 49 vCPU-minutes."]}}